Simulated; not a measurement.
{"formula": "Mg14FeAlO16", "space_group": "Pmmm", "property": "effective masses", "method": {"name": "r²SCAN+U without spin–orbit coupling or phonons, as the bare bands' conductivity masses, averaged over each edge's carriers at 300 K", "program": "The DFT code and BoltzTraP2 26.3.1"}, "notes": ["A carrier's mass is the harmonic mean over directions.", "The distance to the next band is the least at one k-point, among the states within 0.1 eV of the edge.", "The moments are held in their order, which a real crystal may have lost at 300 K. Another order, even of nearly the same energy, can halve or double a heavy mass.", "Values are capped at 50 mₑ. A heavier mass is only rough, and the interpolation's noise can make it far too light.", "The calculated cell is nearly 32 copies of a smaller one. That folds the bands, so the next band can be the same one, brought from another wavevector.", "These masses can depend strongly on the U, and with the same U two codes differed by a quarter in one of our tests. Real carriers in such a crystal may hop as small polarons, which are left out.", "The remaining notes are on the crystal's structure and ground state.", "In our tests on oxides, the gap in r²SCAN with a U missed measured ones by 0.5 eV on average, and was about as often too wide as too narrow.", "r²SCAN+U can choose the wrong magnetic order, or give one to a crystal that really has none."], "caution": "Some of these results are doubtful; see the notes after them.", "values": {"electron_mass_mₑ": 0.38, "electron_masses_by_direction_mₑ": {"along a": 0.37, "along b": 0.38, "along c": 0.38}, "electron_density_of_states_mass_mₑ": 0.37, "effective_density_of_conduction_states_at_300_K_per_cm3": 5.7e+18, "distance_to_the_next_conduction_band_of_its_spin_eV": 2.33, "hole_mass_mₑ": 6.0, "hole_masses_by_direction_mₑ": {"along a": 2.1, "along c": "over 50", "along b": "over 50"}, "hole_density_of_states_mass_mₑ": 8.5, "effective_density_of_valence_states_at_300_K_per_cm3": 6.2e+20, "distance_to_the_next_valence_band_of_its_spin_eV": 0.17}, "structure": {"cell": {"a": 4.194, "b": 8.402, "c": 8.45}, "sites": [["Mg", "1a", 0, 0, 0], ["Mg", "1c", 0, 0, 0.5], ["Mg", "2o", 0.5, 0.2514, 0], ["Mg", "2p", 0.5, 0.2504, 0.5], ["Mg", "2s", 0.5, 0, 0.2485], ["Mg", "2t", 0.5, 0.5, 0.2441], ["Mg", "4u", 0, 0.2525, 0.2453], ["Fe", "1e", 0, 0.5, 0], ["Al", "1g", 0, 0.5, 0.5], ["O", "1b", 0.5, 0, 0], ["O", "1d", 0.5, 0, 0.5], ["O", "1f", 0.5, 0.5, 0], ["O", "1h", 0.5, 0.5, 0.5], ["O", "2m", 0, 0.2378, 0], ["O", "2n", 0, 0.2631, 0.5], ["O", "2q", 0, 0, 0.2557], ["O", "2r", 0, 0.5, 0.2841], ["O", "4v", 0.5, 0.251, 0.2507]], "relaxed_in": "r²SCAN+U (U = 2.5 eV on Fe)", "starting_structure": "a calculated one from the Materials Project"}, "ground_state": {"method": "r²SCAN+U", "program": "dft", "energy_above_hull_meV_per_atom": 86, "magnetic_order": "antiferromagnetic"}, "notes_on_the_results": {"notes": ["Holes: 2.06 mₑ along a, 63 along c and over 100000 along b, with a harmonic mean of 5.99. Their density-of-states mass, with all bands and valleys, is 8.53 mₑ. At the edge's own wavevector, the next band of its spin lies 0.26 eV lower. Among the states within 0.1 eV of the edge, that vertical distance falls to about 0.17 eV.", "The remaining notes are on the crystal's structure and ground state.", "The lowest calculated mixture of competing phases rests on the fitted energy of Fe, with which that metal's compounds are usually off by 0.1 eV for each of its atoms, and seldom by over 0.3. Alloys and other metal-rich compounds of Fe are left out in r²SCAN+U, and one of them might lower the mixture."], "on_the_method": {"known_error": "We have no test on magnets or on bands as narrow as its holes', whose masses depend strongly on the functional and the U, and whose real carriers often hop as small polarons."}}, "run_times": {"this_property": ["r²SCAN+U single point with band energies, 7 runs (64 atoms, 75 k-points, spin-polarised): from 38 s (bands at 1 k-point) to 6.8 min (bands at 320 k-points) on 16 vCPUs (AMD EPYC), summing to 22 min.", "BoltzTraP2, band interpolation and Boltzmann transport (64 atoms, 6 bands, 370 irreducible k-points): 11 s on 4 vCPUs (AMD EPYC).", "Together these used 5.8 vCPU-hours."]}}